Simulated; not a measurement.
{"formula": "C22H12Br4FeO2S16", "space_group": "P1", "property": "magnetic ground state among collinear orders", "method": {"name": "r²SCAN+rVV10", "program": "dft", "known_error": "On metals of V to Ni other than oxides and halides in our tests, it told rightly whether a magnet has a net moment or is an antiferromagnet in 82 of 96, made strong magnets' net moments 14% too large on average, and gave moments to 13 of 22 that have no magnetic order. Its competing phases and elements may have used any of our builds. Put on one zero, their energies agreed within 0.13 meV per atom in nine of ten, but about one magnetic run in fifty ended in another state."}, "notes": ["The moments are spins alone, and a site's is that within a sphere whose radius is about 0.4 of its atom's shortest bond.", "A label such as Br1 counts that element's sites, in the structure's order.", "Moments that are too large can reverse the polarisation's sign, as they do in iron.", "In our tests, without rVV10, r²SCAN made most magnetic metals' net moments too large, a few by over half. A weak moment can be several times too large, and even a large one may not be real.", "Without a U, r²SCAN+rVV10 can turn an insulating salt or complex with moments into a metal."], "caution": "Some of these results are doubtful; see the notes after them.", "values": {"magnetic_order": "ferromagnetic", "kind_of_order_is_decided_in_this_method": false, "net_moment_μB_per_formula_unit": 4.9, "magnetisation_T": 0.064, "site_moments_μB": {"Fe": 3.75, "Br1": 0.14, "Br2": 0.14, "Br3": 0.14, "Br4": 0.14}, "spin_polarisation_at_fermi_level_percent": -47, "list_of_orders": [{"order": "spins opposed in none of the Fe–Fe pairs at 6.70 Å, none at 7.07 Å and all at 19.27 Å", "energy_meV_per_magnetic_atom": 0.0}, {"order": "parallel spins", "energy_meV_per_magnetic_atom": 0}, {"order": "spins opposed in none of the Fe–Fe pairs at 6.70 Å, all at 7.07 Å and none at 19.27 Å", "energy_meV_per_magnetic_atom": 0.5}, {"order": "spins opposed in none of the Fe–Fe pairs at 6.70 Å, all at 7.07 Å and all at 19.27 Å", "energy_meV_per_magnetic_atom": 0.5}, {"order": "spins opposed in all of the Fe–Fe pairs at 6.70 Å, none at 7.07 Å and all at 19.27 Å", "energy_meV_per_magnetic_atom": 1.8}]}, "structure": {"cell": {"a": 6.696, "b": 7.075, "c": 19.273, "alpha": 82.24, "beta": 87.49, "gamma": 79.89}, "sites": [["Fe", "1a", 0.0093, 0.0007, -0.002], ["H", "1a", 0.2532, 0.0565, 0.1531], ["H", "1a", 0.3079, 0.1428, 0.8473], ["H", "1a", 0.3237, 0.5582, 0.0674], ["H", "1a", 0.3467, 0.6032, 0.9337], ["H", "1a", 0.4002, 0.3406, 0.1241], ["H", "1a", 0.4168, 0.4309, 0.8744], ["H", "1a", 0.5249, 0.7321, 0.1366], ["H", "1a", 0.5541, 0.8265, 0.8628], ["H", "1a", 0.6277, 0.9678, 0.1938], ["H", "1a", 0.6717, 0.0872, 0.7918], ["H", "1a", 0.6794, 0.5377, 0.1009], ["H", "1a", 0.7032, 0.6024, 0.8948], ["C", "1a", 0.0058, 0.0232, 0.4289], ["C", "1a", 0.0135, 0.4305, 0.586], ["C", "1a", 0.1931, 0.454, 0.462], ["C", "1a", 0.2067, 0.8984, 0.5448], ["C", "1a", 0.2257, 0.3639, 0.5959], ["C", "1a", 0.2165, 0.9752, 0.41], ["C", "1a", 0.243, 0.4776, 0.3921], ["C", "1a", 0.2468, 0.5279, 0.2566], ["C", "1a", 0.2714, 0.7359, 0.7463], ["C", "1a", 0.2628, 0.8324, 0.6123], ["C", "1a", 0.2783, 0.9903, 0.3401], ["C", "1a", 0.2991, 0.2918, 0.6624], ["C", "1a", 0.3013, 0.03, 0.207], ["C", "1a", 0.3455, 0.176, 0.7923], ["C", "1a", 0.3707, 0.4979, 0.1206], ["C", "1a", 0.392, 0.5846, 0.8796], ["C", "1a", 0.4448, 0.4834, 0.275], ["C", "1a", 0.4682, 0.7007, 0.7239], ["C", "1a", 0.4944, 0.9816, 0.2279], ["C", "1a", 0.5333, 0.1447, 0.7637], ["C", "1a", 0.5564, 0.5753, 0.1383], ["C", "1a", 0.5808, 0.6716, 0.8596], ["O", "1a", 0.8686, 0.0845, 0.3879], ["O", "1a", 0.8856, 0.4401, 0.6331], ["S", "1a", 0.0671, 0.54, 0.3257], ["S", "1a", 0.0897, 0.8241, 0.6819], ["S", "1a", 0.1131, 0.0517, 0.2708], ["S", "1a", 0.1476, 0.2768, 0.7373], ["S", "1a", 0.1463, 0.5753, 0.173], ["S", "1a", 0.1701, 0.7089, 0.831], ["S", "1a", 0.3853, 0.3763, 0.5229], ["S", "1a", 0.3882, 0.8997, 0.4771], ["S", "1a", 0.4948, 0.4411, 0.3643], ["S", "1a", 0.5133, 0.7431, 0.6334], ["S", "1a", 0.5311, 0.9454, 0.3166], ["S", "1a", 0.5532, 0.2087, 0.6749], ["S", "1a", 0.6624, 0.4643, 0.2218], ["S", "1a", 0.6847, 0.6242, 0.7741], ["S", "1a", 0.9579, 0.9855, 0.5219], ["S", "1a", 0.9479, 0.4988, 0.4952], ["Br", "1a", 0.3623, -0.0038, -0.0009], ["Br", "1a", 0.8587, 0.1347, 0.0967], ["Br", "1a", 0.873, 0.1978, 0.8975], ["Br", "1a", 0.9481, 0.6821, 0.0001]], "relaxed_in": "r²SCAN+rVV10", "starting_structure": "a measured one from the Crystallography Open Database"}, "ground_state": {"method": "r²SCAN+rVV10", "program": "dft", "energy_above_hull_meV_per_atom": 229}, "notes_on_the_results": {"notes": ["By their coarse meshes of k-points, the list's energies can be several meV off.", "The polarisation is averaged over about 0.1 eV, and is negative since it favours the minority spin.", "The magnetic order is undecided, since the lowest states are too close to rank with confidence. One of them has opposed spins and no net moment, and the values are for another.", "This is the lowest state found from nine collinear starts. The list's distances and energies, per Fe, are from rougher runs with fewer k-points, on the structure relaxed from parallel spins. With the full k-points, and relaxed only where that promised a gain, the best other state lies within 0.1 meV per Fe of it. The list leaves out further states, from +1.8 up.", "The ground state's Fermi level lies about 0.6 eV above a gap of about 0.4 eV, with 3 electrons between them for every 57 atoms, and about 0.7 eV below a gap of about 0.4 eV, with 6 holes between them for every 57 atoms. It isn't a half-metal: the minority spin has a gap of 0.23 eV, but the Fermi level lies 0.29 eV below it."]}}